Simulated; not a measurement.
{"formula": "NiAu4Sn10", "space_group": "R-3m", "property": "relaxed structure and formation energy", "method": {"name": "r²SCAN", "program": "dft", "known_error": "On alloys and other crystals with few anions or none in our tests, it missed measured formation enthalpies by 0.05 eV per atom and volumes by 1.5% on average. Its competing phases and elements may have used any of our builds. Put on one zero, their energies agreed within 0.13 meV per atom in nine of ten, but about one magnetic run in fifty ended in another state."}, "notes": ["A learned potential took the relaxation's first steps, and DFT finished it. No distortion of lower symmetry was looked for, except any that an order of spins or orbitals brings, so the crystal may be unstable against one.", "The values with spin–orbit coupling rest on a further run, with no atom moved. All the others leave it out.", "The hull is built from a list of measured and predicted phases of these elements, in the same method. Most of those were relaxed by a learned potential and then loosely by DFT, which in a few left the potential's cell as it was.", "In our tests the cohesive energies of 22 transition metals missed by 0.4 eV per atom on average, and a compound carries its elements' errors in proportion.", "The states at the Fermi level are averaged over about 0.1 eV.", "A label such as Au1 counts that element's sites, in the structure's order.", "The formation energy is relative to ferromagnetic fcc Ni, fcc Au and grey Sn.", "r²SCAN puts grey tin, the reference for Sn, about 0.1 eV per atom too far below white tin, the metal (against the real difference in Mehl et al., arXiv:2010.07168). So a metal's formation energy can be about 0.1 eV too high for each Sn atom, as our fit to measured intermetallics also finds, with a wide scatter. That changes its energy above the hull only where elemental Sn is a competing phase."], "caution": "Some of these results are doubtful; see the notes after them.", "structure": {"cell": {"a": 4.567, "c": 60.322}, "sites": [["Ni", "3a", 0, 0, 0], ["Au", "6c", 0, 0, 0.2012], ["Au", "6c", 0, 0, 0.3968], ["Sn", "6c", 0, 0, 0.0441], ["Sn", "6c", 0, 0, 0.1512], ["Sn", "6c", 0, 0, 0.2514], ["Sn", "6c", 0, 0, 0.3473], ["Sn", "6c", 0, 0, 0.4464]], "relaxed_in": "r²SCAN", "before_relaxation": {"source": "a calculated one from the Alexandria database", "space_group": "R-3m", "cell": {"a": 4.787, "c": 57.107}, "sites": [["Ni", "3a", 0, 0, 0], ["Au", "6c", 0, 0, 0.2012], ["Au", "6c", 0, 0, 0.3975], ["Sn", "6c", 0, 0, 0.046], ["Sn", "6c", 0, 0, 0.1493], ["Sn", "6c", 0, 0, 0.253], ["Sn", "6c", 0, 0, 0.3462], ["Sn", "6c", 0, 0, 0.4488]]}}, "values": {"formation_energy_eV_per_atom": -0.045, "energy_above_hull_meV_per_atom": 65, "cohesive_energy_eV_per_atom": 3.44, "band_gap_eV": 0.0, "states_at_fermi_level_per_eV_per_atom": 0.42, "unenhanced_sommerfeld_coefficient_mJ_per_K2_per_mol_of_atoms": 0.98, "density_g_per_cm3": 9.3, "volume_Å3_per_atom": 24.21, "magnetic_order": "none", "formation_energy_with_spin_orbit_eV_per_atom": -0.049, "band_gap_with_spin_orbit_eV": 0.0, "states_at_fermi_level_with_spin_orbit_per_eV_per_atom": 0.42, "dimensions_of_bonding": 3, "is_polar": false, "nearest_neighbours_Å": {"Ni–Sn": 2.66, "Au–Sn": 2.86}, "neighbours": {"Ni": "8 Sn (2 at 2.66 and 6 at 2.77 Å) [cube]", "Au1 and Au2": "8 Sn at 2.86 to 3.03 Å [cube]", "Sn1": "1 Ni at 2.66 Å, 3 Au at 2.88 Å and 6 Sn (3 at 3.20 and 3 at 3.49 Å)", "Sn2, Sn3 and Sn5": "4 Au at 2.86 to 3.03 Å and 6 Sn at 3.23 to 3.50 Å", "Sn4": "3 Ni at 2.77 Å, 1 Au at 2.98 Å and 6 Sn (3 at 3.13 and 3 at 3.20 Å)"}, "lowest_mixture_of_other_formulas": [{"formula": "Au2Sn3", "space_group": "Pnma", "share_of_atoms": 0.5, "formation_energy_eV_per_atom": -0.115, "structure_is_from": "our own calculations"}, {"formula": "NiAuSn2", "space_group": "P-3m1", "share_of_atoms": 0.267, "formation_energy_eV_per_atom": -0.196, "structure_is_from": "the Materials Project"}, {"formula": "Sn", "share_of_atoms": 0.233}], "energy_above_that_mixture_meV_per_atom": 65}, "notes_on_the_results": {"notes": ["In a separate calculation of its elastic constants at 0 K, a strain lowered the structure's energy, so it came out mechanically unstable. These values are for it undistorted.", "Another structure of this formula, one from Alexandria in space group R-3m too, with much the same sites, lies 13 meV per atom above the crystal.", "No lower state came from starting with parallel or opposed spins."]}, "run_times": {"relaxation_and_ground_state": ["The learned potential PET-OMat, first guess at the structure, which DFT may not use (15 atoms): 9 s on 4 vCPUs (AMD EPYC).", "r²SCAN single point, 4 runs (15 atoms): from 23 s (121 k-points, light settings) to 59 s (242 k-points) on 4 vCPUs (Intel Xeon), summing to 2.2 min.", "r²SCAN single point, 6 runs (spin-polarised, light settings): from 12 s (15 atoms, 121 k-points) to 62 s (30 atoms, 64 k-points) on 16 vCPUs (Intel Xeon), summing to 3.0 min.", "r²SCAN relaxation (15 atoms, 128 k-points, 7 steps): 17 s on 16 vCPUs (Intel Xeon).", "r²SCAN single point with band energies (15 atoms, 169 k-points, bands at 88 k-points): 12 s on 16 vCPUs (AMD EPYC).", "r²SCAN single point with density of states (15 atoms, 64 k-points, 512-point k-mesh for the density of states): 17 s on 16 vCPUs (Intel Xeon).", "r²SCAN+SOC single point with density of states (15 atoms, 64 k-points, 512-point k-mesh for the density of states): 47 s on 16 vCPUs (Intel Xeon).", "Together these used 82 vCPU-minutes."]}}